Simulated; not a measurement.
{"subject": "Segregation of F to the coincidence interface of Ir(111) with N-terminated wurtzite AlN(000-1)", "series": ["Guests at the coincidence interface of Ir(111) with N-terminated wurtzite AlN(000-1), in which the guest changes", "F at the interfaces of Ir (fcc), in which the other material or the faces that meet changes"], "method": "Plane-wave PAW r²SCAN, at a cutoff of 570 eV, with no spin–orbit coupling, zero-point energy or entropy. The periodic cell has 141 sites and one guest for every 0.77 nm² of the interface, 9.4 Å from its images. Its size is fixed, and its second interface, whose atoms are held, is 13.2 Å away across the Ir. The learned potential PET-MAD proposed forms at the interface from 48 starts. r²SCAN relaxed 6 of those forms, mostly the likeliest to be lowest. The perfect crystal, in a cell of 108 sites, was searched likewise. The starts had the guest both on sites and in holes, and an atom that it replaces goes to the perfect crystal. A guest beside a vacancy wasn't tried, and a large one may lie lower there. Nor was it tried on the sites of the AlN or inside that, where it may lie lower. Relaxations ran to 0.015 eV/Å, looser than the program's default, on 6 k-points with a Gaussian smearing of 0.25 eV. Each energy is a single point on 31 k-points, at a smearing of 0.15 eV, with a search for lower electronic states, extrapolated to no smearing. In those the program solves a few k-points and interpolates to the rest, which isn't its default, and the search's trials take a coarser mesh. The other cells' meshes are about as dense. The other methods are such single points on r²SCAN's lowest structures, scaled to their own volume of Ir: PBEsol (510 eV, lengths × 0.9959) and RPBE (510 eV, lengths × 1.011). Neighbours are an element's atoms up to 1.25 times as far as its nearest. A segregation energy is a form's energy less that of the guest's lowest form in the perfect crystal, so a negative one means that the interface binds it. Whether the guest would dissolve or precipitate isn't tested.", "known_errors": "In our tests on 6 cases at interfaces, twice the area moved the lowest segregation energy by 0.04 eV on average (8% of the mean size, and at most 0.11 eV), and the change in the work of separation by 0.07 eV on average (8% of the mean size, and at most 0.18 eV). Harder searches on other potentials found a form over 0.05 eV lower, in the bulk or at the interface, in none of 20 random cases, and on the faces in 4 of 20. None of those tests had a compound wire or SiO2. ", "lab_check": "Too few measurements could be compared to pass or fail our segregation energies at interfaces. Against the only one, a loosely measured enthalpy at Al's interface with Al₂O₃, r²SCAN bound the guest too weakly, by 57% of the measured size.", "clean_interface": {"method": "r²SCAN", "surface_cells_of_wire_and_partner": [4, 3], "angle_between_their_shortest_lattice_vectors_deg": 30.0, "wire_strain_percent": 0, "partner_principal_strains_percent": [1.0, 1.0], "wire_thickness_A": 13.2, "partner_thickness_A": 10.2, "wire_atoms_in_a_full_layer": 12, "wire_atoms_added_at_the_interface": -3, "wires_outer_layers": [{"atoms": 9, "spacing_from_the_partners_first_layer_A": 2.0}], "pairs_across_the_interface": {"Ir-Al": {"shortest_A": 3.0, "within_3.14_A": {"pairs_per_nm2": 23.4, "mean_A": 3.01}}, "Ir-N": {"shortest_A": 2.09, "within_2.54_A": {"pairs_per_nm2": 11.7, "mean_A": 2.09}}}, "work_of_separation_J_m2": 4.18, "parted_face": "The faces keep the interface's own arrangement or number of atoms, so they aren't both perfect.", "work_of_adhesion_against_a_perfect_face_J_m2": 3.05, "work_of_parting_one_layer_within_the_wire_J_m2": 5.05, "found_by": "learned potentials' searches over translations and the number of the wire's atoms, with the lowest forms relaxed in r²SCAN. The orientation and termination were chosen, and the interface was kept sharp."}, "in_the_perfect_crystal": [{"form": "in place of Ir", "r²SCAN": {"site_without_the_guest": {"neighbours": "12 Ir at a mean 2.72 Å", "Voronoi_volume_A3": 14.2}, "guest_off_that_site_A": 0.55, "guest_to_neighbours_A": {"Ir": [2.35, 2.35, 2.35, 2.79, 2.79, 2.79, 2.79, 2.79, 2.79]}, "guest_Voronoi_volume_A3": 14.2, "largest_move_of_the_host_A": 0.06, "guest_Bader_charge_e": -0.66}}], "at_the_interface": [{"form": "interstitial, 0.6 Å from the plane", "such_places_per_nm2": 3.91, "r²SCAN": {"nearest_site_of_the_clean_cell_A": 2.03, "guest_to_neighbours_A": {"Al": [1.84], "Ir": [2.49, 2.5, 2.51, 3.01, 3.01, 3.01, 3.05, 3.07, 3.07], "N": [2.52, 2.52, 2.52]}, "guest_Voronoi_volume_A3": 13.3, "largest_move_of_the_host_A": 0.19, "guest_Bader_charge_e": -0.81, "segregation_energy_eV": -3.34}}, {"form": "interstitial, 0.7 Å from the plane", "such_places_per_nm2": 11.72, "r²SCAN": {"nearest_site_of_the_clean_cell_A": 2.19, "guest_to_neighbours_A": {"Al": [1.97], "Ir": [2.27, 2.32, 2.75], "N": [2.42, 2.43, 2.93]}, "guest_Voronoi_volume_A3": 15.2, "largest_move_of_the_host_A": 1.64, "guest_Bader_charge_e": -0.77, "segregation_energy_eV": -2.82}}, {"form": "off its site, 0.7 Å from the plane, with one Ir site (the roomiest) left empty 2.3 Å away", "such_places_per_nm2": 11.72, "r²SCAN": {"site_without_the_guest": {"neighbours": "1 N at a mean 2.09 Å and 7 Ir at a mean 2.71 Å", "Voronoi_volume_A3": 15.9}, "guest_off_that_site_A": 2.28, "guest_to_neighbours_A": {"Al": [2.0], "Ir": [2.24, 2.33, 2.73], "N": [2.41, 2.43, 3.0]}, "guest_Voronoi_volume_A3": 15.3, "largest_move_of_the_host_A": 0.25, "guest_Bader_charge_e": -0.76, "segregation_energy_eV": -1.84}}, {"form": "interstitial, 0.6 Å from the plane", "such_places_per_nm2": 3.91, "r²SCAN": {"nearest_site_of_the_clean_cell_A": 1.49, "guest_to_neighbours_A": {"Al": [2.03], "Ir": [2.11, 2.16, 2.44], "N": [2.39, 2.53, 2.58]}, "guest_Voronoi_volume_A3": 13.5, "largest_move_of_the_host_A": 1.21, "guest_Bader_charge_e": -0.75, "segregation_energy_eV": -1.77}}, {"form": "off its site, 0.7 Å from the plane, with one Ir site left empty 2.8 Å away", "such_places_per_nm2": 11.72, "r²SCAN": {"site_without_the_guest": {"neighbours": "11 Ir at a mean 2.71 Å", "Voronoi_volume_A3": 15.0}, "guest_off_that_site_A": 2.77, "guest_to_neighbours_A": {"Al": [1.97], "Ir": [2.17, 2.57, 2.66], "N": [2.44, 2.62, 2.65]}, "guest_Voronoi_volume_A3": 14.0, "largest_move_of_the_host_A": 0.22, "guest_Bader_charge_e": -0.77, "segregation_energy_eV": -1.67}}, {"form": "interstitial, 0.8 Å from the plane", "such_places_per_nm2": 3.91, "r²SCAN": {"nearest_site_of_the_clean_cell_A": 1.61, "guest_to_neighbours_A": {"Ir": [2.19, 2.19, 2.19, 2.54], "Al": [2.22], "N": [2.57, 2.57, 2.57]}, "guest_Voronoi_volume_A3": 13.1, "largest_move_of_the_host_A": 0.61, "guest_Bader_charge_e": -0.75, "segregation_energy_eV": -1.48}}], "lowest_form": {"segregation_energy_eV": {"r²SCAN": -3.34, "PBEsol": -3.44, "RPBE": -3.06}, "agreement": "The methods agree on the sign. In r²SCAN, PBEsol and RPBE the interface binds the guest. They span 0.38 eV, or 11% of the largest."}, "cohesion": {"method": "The cell is parted between its two materials by 13 Å of vacuum, with a dipole correction, and relaxed. The change in the work of separation is the guest's energy on the faces less that in its lowest form at the interface (Rice and Wang's measure), so a positive one strengthens it and a negative one embrittles it. This is ideal brittle parting, with no plasticity, and it matters only as far as the guest gathers there. r²SCAN relaxed 13 forms on the faces, all but one from the potential. The two materials stay joined at the cell's second interface.", "lab_check": "This sort missed its lab check, of the sign of a guest's effect on adhesion. With the guest in the lowest form that counted on either face, r²SCAN (in some cases r²SCAN+rVV10) had the right sign in 12 of 13 cases where it lowers a measured adhesion, and in 6 of 11 where it raises one (3 of 11 before we found values on oxides' faces unsound, and stopped counting them). With the guest kept on the wire's face those were 9 of 13 and 9 of 11. Most of the measurements are loose, and a bare face can be far more reactive than a real one.", "doubts": ["Some of these results are doubtful; see the notes after them."], "with_the_guest_on_the_face_of_the_wire": {"form": "1.6 Å beyond the outermost plane of the face of Ir, with one Ir site left empty 2.5 Å away", "r²SCAN": {"site_without_the_guest": {"neighbours": "7 Ir at a mean 2.67 Å"}, "guest_off_that_site_A": 2.55, "guest_to_neighbours_A": {"Ir": [2.1, 2.1]}, "largest_move_of_the_host_A": 0.28, "guest_Bader_charge_e": -0.62, "change_in_work_function_eV": 0.14, "segregation_energy_eV": -5.02}, "change_in_work_of_separation_eV_per_guest": {"r²SCAN": -1.68, "PBEsol": -1.66, "RPBE": -1.89}, "at_this_coverage": {"r²SCAN": {"J_m2": -0.35, "percent_of_the_clean_work": -8.4}}, "agreement": "The methods agree on the sign. In r²SCAN, PBEsol and RPBE it lowers the work of this parting, which may not be the easiest. They span 0.23 eV, or 12% of the largest."}, "with_the_guest_on_the_face_of_the_other_material": {"form": "added, on an atom of Al that has come out through the N layer of the face of AlN", "r²SCAN": {"guest_to_neighbours_A": {"Al": [1.67]}, "largest_move_of_the_host_A": 1.0, "guest_Bader_charge_e": -0.88, "change_in_work_function_eV": 0.96, "segregation_energy_eV": -4.17}, "change_in_work_of_separation_eV_per_guest": {"r²SCAN": -0.83, "PBEsol": -0.77, "RPBE": -1.28}, "at_this_coverage": {"r²SCAN": {"J_m2": -0.17, "percent_of_the_clean_work": -4.1}}, "agreement": "The methods agree on the sign. In r²SCAN, PBEsol and RPBE it lowers the work of this parting, which may not be the easiest. They span 0.51 eV, or 40% of the largest."}, "notes_on_the_results": {"doubts": ["A form on the faces that relaxed about 1.2 eV lower isn't counted, since in it the guest has sunk into the other material, or displaced one of its atoms.", "A form on the AlN that relaxed about 2.0 eV lower than the one given there isn't counted, since in it the guest has sunk into the other material, or displaced one of its atoms.", "In r²SCAN, PBEsol and RPBE, on the faces, the cell without the guest is magnetic, and the guest can change its moments.", "So its faces are metastable, and the value of a guest that disturbs them is unsure by up to about 1.0 eV."]}}, "structure": {"about": "The lowest form at the interface, relaxed in r²SCAN, in Å, from the guest outwards. The interface is normal to z.", "cell": [[8.156, 4.709, 0.0], [-8.156, 4.709, 0.0], [0.0, 0.0, 23.453]], "atoms": "F 0.00 0.00 0.00; Al 0.00 -0.01 1.84; Ir 1.25 2.12 -0.40; Ir -2.46 0.01 -0.40; Ir 1.23 -2.16 -0.40; N -1.92 0.00 1.62; N 0.97 1.66 1.62; N 0.97 -1.67 1.62; Ir -1.34 0.81 -2.56; Ir 1.38 0.75 -2.56; Ir -0.03 -1.58 -2.56; Ir -1.51 2.62 -0.41; Ir 3.04 -0.01 -0.41; Ir -1.52 -2.64 -0.41; Al -2.73 1.57 2.16; Al 2.74 1.57 2.16; Al 0.01 3.14 2.18; Al 0.00 -3.16 2.16; Al -2.73 -1.58 2.18; Al 2.73 -1.58 2.18; N 0.00 -0.01 3.92; N -1.79 3.11 1.59; N -1.80 -3.12 1.59; N 3.60 -0.01 1.59; Ir 0.00 3.13 -2.51; Ir -2.71 -1.58 -2.51; Ir 2.72 -1.57 -2.51; Ir -4.21 -2.11 -0.40; Ir -4.22 2.10 -0.40; Ir -4.07 0.74 -2.55; Ir 2.69 3.15 -2.55; Ir 4.11 0.80 -2.55; Al 0.90 1.54 4.57; Al -1.79 0.00 4.57; Al 0.89 -1.56 4.57; Ir 0.01 1.56 -4.77; Ir -1.35 -0.79 -4.77; Ir 1.36 -0.79 -4.77; N -4.50 -1.60 1.59; N -4.51 1.60 1.59; N -2.72 1.57 4.05; N 2.73 1.56 4.05; N 0.00 -3.15 4.04; N 0.00 3.14 4.06; N -2.72 -1.58 4.06; N 2.73 -1.57 4.06; Ir -2.72 1.56 -4.77; Ir 2.73 1.57 -4.77; Ir 0.00 -3.15 -4.77; Al -5.43 -0.01 2.04; Al 5.44 -0.01 2.05; Al -1.82 3.14 4.61; Al -1.81 -3.16 4.61; Al 3.64 0.00 4.61; Ir 5.41 -1.56 -2.55; Ir -1.36 3.91 -4.77; Ir 1.36 3.92 -4.78; Ir -4.08 -0.79 -4.78; Ir 4.08 -0.79 -4.77; Al -4.53 1.55 4.61; Al -4.54 -1.57 4.61; N 0.91 1.55 6.49; N -1.80 0.00 6.49; N 0.90 -1.58 6.49; N -5.43 -0.01 3.98; N 5.44 -0.01 3.98; Ir 0.00 -0.01 -7.01; Al 0.00 -0.01 7.06; Ir -6.76 0.80 -2.56; Ir 6.81 0.74 -2.55; Ir -5.43 1.56 -4.78; Ir 5.44 1.56 -4.77; N -1.82 3.13 6.50; N 3.63 0.00 6.50; N -1.80 -3.15 6.50; N -7.28 -0.01 1.59; Ir -1.35 2.33 -6.98; Ir 2.71 0.00 -6.98; Ir -1.34 -2.35 -6.98; Ir -2.73 0.00 -6.98; Ir 1.37 2.36 -6.98; Ir 1.37 -2.38 -6.99; Al 0.01 3.13 7.05; Al -2.71 -1.57 7.05; Al 2.72 -1.58 7.05; Al -2.71 1.56 7.09; Al 2.72 1.56 7.09; Al 0.00 -3.14 7.09; Ir -7.86 -0.01 -0.40; N -4.52 1.56 6.50; N -4.54 -1.58 6.50; Ir -4.06 2.36 -6.98; Ir 4.08 2.33 -6.98; Al -7.24 0.00 4.61; Ir -5.43 -0.01 -7.01; Ir 5.44 -0.01 -7.01; Al -5.43 -0.01 7.07; Al 5.44 -0.01 7.07; N 0.00 -0.01 8.95; Ir 1.36 0.79 -9.21; Ir -1.37 0.77 -9.21; Ir 0.01 -1.58 -9.21; N 0.00 3.13 8.94; N -2.72 -1.58 8.94; N 2.72 -1.58 8.94; N -2.72 1.56 9.04; N 2.72 1.56 9.04; N 0.00 -3.15 9.04; Ir 0.00 3.13 -9.20; Ir -2.72 -1.58 -9.19; Ir 2.72 -1.58 -9.20; N -7.24 0.00 6.50; Al 0.88 1.56 9.59; Al -1.79 -0.04 9.59; Al 0.93 -1.55 9.59; Ir -2.71 3.13 -9.21; Ir 4.07 0.77 -9.21; Ir -1.36 -3.92 -9.21; Ir 2.73 3.13 -9.21; Ir -4.08 0.79 -9.21; Al -1.79 3.16 9.59; Al 3.64 -0.04 9.59; Al -1.84 -3.15 9.59; N -5.43 -0.01 8.95; N 5.44 -0.01 8.95; Al -4.51 -1.55 9.59; Ir 8.14 0.00 -6.98; Al -4.56 1.56 9.59; Ir -6.80 0.77 -9.21; Ir 0.02 1.57 -11.41; Ir -1.37 -0.78 -11.41; Ir 1.36 -0.81 -11.41; Ir -2.72 1.56 -11.42; Ir 2.72 1.56 -11.42; Ir 0.00 -3.15 -11.42; Al -7.23 -0.04 9.59; Ir -1.36 3.90 -11.41; Ir -2.70 -3.14 -11.41; Ir 4.07 -0.78 -11.41; Ir -4.08 -0.81 -11.41; Ir -5.42 1.57 -11.41; Ir -6.81 -0.78 -11.41"}, "run_times": ["relaxations with the learned potential PET-MAD, which propose the guest's sites, 4 runs (108 to 141 atoms): 100 to 385 s each on 16 vCPUs (AMD EPYC, Intel Xeon).", "r²SCAN relaxation, 16 runs (108 to 142 atoms): 135 to 1,963 s each on 8 vCPUs (AMD EPYC, Intel Xeon).", "r²SCAN single point, with a search for lower electronic states, in the DFT code, 8 runs (108 to 142 atoms): 302 to 1,256 s each on 16 vCPUs (AMD EPYC, Intel Xeon).", "r²SCAN single point, with a search for lower electronic states, in the DFT code, 5 runs (108 to 142 atoms): 50 to 187 s each on one H100.", "PBEsol stresses of the perfect crystal, for its lattice, in the DFT code (1 atoms): 5 s on 16 vCPUs (AMD EPYC).", "PBEsol single point, with a search for lower electronic states, in the DFT code, 3 runs (108 to 141 atoms): 22 to 23 s each on one H200.", "RPBE stresses of the perfect crystal, for its lattice, in the DFT code (1 atoms): 5 s on 16 vCPUs (AMD EPYC).", "RPBE single point, with a search for lower electronic states, in the DFT code, 2 runs (108 to 141 atoms): 24 to 25 s each on one H200.", "RPBE single point, with a search for lower electronic states, in the DFT code, 5 runs (108 to 142 atoms): 30 to 107 s each on one H100.", "PBEsol single point, with a search for lower electronic states, in the DFT code (142 atoms): 346 s on 16 vCPUs (AMD EPYC).", "RPBE single point, with a search for lower electronic states, in the DFT code (142 atoms): 462 s on 16 vCPUs (Intel Xeon).", "r²SCAN relaxation, 3 runs (140 to 141 atoms): 1,514 to 2,185 s each on 16 vCPUs (Intel Xeon).", "r²SCAN relaxation, 16 runs (141 to 142 atoms): 36 to 90 s each on one H100.", "r²SCAN single point, with a search for lower electronic states, in the DFT code (141 atoms): 128 s on one H200.", "PBEsol single point, with a search for lower electronic states, in the DFT code, 4 runs (141 to 142 atoms): 80 to 102 s each on one H100."]}